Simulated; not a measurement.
{"formula": "ScZr2Pd2", "space_group": "P4/mbm", "property": "Bader charges", "method": {"name": "r²SCAN, with Bader's analysis of the density", "program": "our DFT code", "known_error": "In our tests on over 100 crystals, our DFT code's and VASP's mean charges of an element differed by 0.01 e in the median, and by about 0.3 e at most, in perchlorates, where our DFT code's match a calculation with all the electrons."}, "notes": ["A Bader charge is not an oxidation state: in a salt it's usually smaller, and in an alloy it also counts how the atoms share the space.", "Our own script averages the atoms' charges, and gives any maximum of the density on a bond between two like atoms of a non-metal or metalloid to those atoms.", "Electrons between the atoms, as in an electride, count as an atom's unless the density has a maximum there."], "structure": {"cell": {"a": 7.661, "c": 3.378}, "sites": [["Sc", "2a", 0, 0, 0], ["Zr", "4h", 0.1705, 0.6705, 0.5], ["Pd", "4g", 0.3719, 0.8719, 0]], "relaxed_in": "r²SCAN", "starting_structure": "a calculated one from the Alexandria database"}, "values": {"mean_charges_e": {"Sc": 1.19, "Zr": 1.32, "Pd": -1.92}, "mean_basin_volumes_Å3": {"Sc": 14.7, "Zr": 16.6, "Pd": 25.6}}, "ground_state": {"method": "r²SCAN", "program": "our DFT code", "energy_above_hull_meV_per_atom": 87, "magnetic_order": "none"}, "run_times": {"this_property": ["Our DFT code, r²SCAN single point with Bader charges (10 atoms, 450 k-points): 47 s on 4 vCPUs (Intel Xeon)."]}}